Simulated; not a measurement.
{"formula": "K3LiNp2Se6", "space_group": "C2/m", "property": "band gap", "method": {"name": "HSE06, without phonons or spin–orbit coupling", "program": "dft", "known_error": "We have no test on such magnets, and in our tests on four magnetic dioxides of actinides HSE06 missed the measured gap by 0.3 eV on average."}, "notes": ["Whether the gap is direct is judged in the zone of the magnetic cell, which is twice as large as the crystal's primitive cell and folds its bands.", "Spin–orbit coupling, which is left out, splits a partly filled f shell, and may change this gap markedly.", "The remaining notes are on the crystal's structure and ground state.", "A partly filled 5f shell has several states in r²SCAN, and a calculation can end in one that is up to 0.1 eV per atom above the lowest, with another gap and another ranking of the magnetic orders.", "The ground state's moments on neptunium are the spins alone, without the orbital moments that spin–orbit coupling brings. The real moments on neptunium, and their order, may be quite different, or they may vanish.", "r²SCAN puts the filled 5f levels of neptunium too high and the empty ones too low, so the real gap may be much wider than r²SCAN's.", "r²SCAN+rVV10 can choose the wrong magnetic order, or give one to a crystal that really has none."], "caution": "The crystal's structure or ground state is in some doubt; see the notes after the results.", "values": {"band_gap_eV": 2.29, "gap_type": "direct", "least_direct_gap_eV": 2.29, "band_gap_with_spin_orbit_eV": null}, "structure": {"cell": {"a": 7.261, "b": 12.582, "c": 7.876, "beta": 107.76}, "sites": [["K", "2a", 0, 0, 0], ["K", "4g", 0, 0.3398, 0], ["Li", "2d", 0, 0.5, 0.5], ["Np", "4h", 0, 0.1673, 0.5], ["Se", "4i", 0.2242, 0, 0.703], ["Se", "8j", 0.2415, 0.3273, 0.7067]], "relaxed_in": "r²SCAN+rVV10", "starting_structure": "a calculated one from the Alexandria database"}, "ground_state": {"method": "r²SCAN+rVV10", "program": "dft", "energy_above_hull_meV_per_atom": 2, "band_gap_eV": 1.19, "band_gap_with_spin_orbit_eV": 1.03, "magnetic_order": "antiferromagnetic"}, "notes_on_the_results": {"notes": ["HSE06 with spin–orbit coupling isn't set up here for magnets. The change that the coupling makes in r²SCAN+rVV10 would leave a gap of 2.13 eV, but what it does to this partly filled shell there needn't hold in HSE06.", "The remaining notes are on the crystal's structure and ground state.", "The ground state's band edges weren't searched for again with spin–orbit coupling, so its gap with that may be too wide."]}, "run_times": {"this_property": ["HSE06 single point with band energies, 2 runs (24 atoms, 18 k-points, bands at 6 k-points, spin-polarised): 22 to 23 min each on 32 vCPUs (AMD EPYC).", "PBEsol+U single point, 2 runs (24 atoms, 4 k-points, spin-polarised): 13 s to 2.0 min each on 4 vCPUs (AMD EPYC).", "PBEsol+U search for the lowest filling of the orbitals (24 atoms, 4 k-points, spin-polarised, light settings): 5.3 min on 4 vCPUs (AMD EPYC).", "Together these used 25 vCPU-hours."]}}